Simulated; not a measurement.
{"formula": "BaB2Se6", "space_group": "Cmce", "property": "point defect", "of": {"defect": "B vacancy"}, "method": {"name": "HSE06 supercell at one k-point, with the atoms held where r²SCAN left them after a search in PBEsol, and corrected for its size", "program": "VASP 6.6.1, with our DFT code for the band gap and the permittivities, and pydefect 0.10.1 for the correction", "known_error": "This sort of defect wasn't checked systematically, but donors' levels deeper than 0.1 eV were 0.3 eV from measured ones on average, and anion vacancies' 0.5 eV; it binds localised holes less deeply than our study in r²SCAN, by up to 2 eV in the widest gaps."}, "notes": ["Only the nearest neighbours are listed, so longer bonds may be left out.", "The remaining notes are on the crystal's structure and ground state.", "The gap in r²SCAN is typically 20 to 30% too narrow, by our tests."], "caution": "Some of these results are doubtful; see the notes after them.", "values": {"host_band_gap_eV": 2.71, "stable_charges": null, "transition_levels": [{"charges": "+1/-1", "above_valence_band_eV": 0.76, "below_conduction_band_eV": 1.96}, {"charges": "-1/-3", "above_valence_band_eV": null, "below_conduction_band_eV": null}]}, "structure": {"cell": {"a": 11.398, "b": 7.715, "c": 10.515}, "sites": [["Ba", "4a", 0, 0, 0], ["B", "8d", 0.3867, 0, 0], ["Se", "8f", 0, 0.0993, 0.3634], ["Se", "16g", 0.208, 0.1853, 0.5921]], "relaxed_in": "r²SCAN", "starting_structure": "a measured one from the Crystallography Open Database"}, "ground_state": {"method": "r²SCAN", "program": "our DFT code", "energy_above_hull_meV_per_atom": 4, "magnetic_order": "none"}, "notes_on_the_results": {"notes": ["Charges from +3 to −3 were calculated, in a supercell of 54 atoms whose images lie 10.5 Å apart. There, at one mean-value k-point, away from Γ, VASP relaxed 23 defect structures with PBEsol, and then, with r²SCAN, the best at each charge that the defect held. A relaxation stops, often at its first step in the second functional, once it is predicted to gain under 4 meV more in the first or 8 meV in the second, and that gain is counted. One that runs out of steps may have up to 50 meV left. The size correction (after Kumagai and Oba) uses a static permittivity taken as 10.9 to 18.0 by axis. In our DFT code's perturbation theory with r²SCAN a polar vibration is too near zero in frequency to fix the permittivity, and that vibration is taken as real and very soft.", "VASP then ran HSE06 on seven of the defect's structures and on the perfect cell, with the atoms held. Those are the states that were stable in r²SCAN or might become so, and the hybrid hasn't tested any other charge. The valence-band top is the perfect cell's highest level, moved by r²SCAN's step from its k-point to the true top, and the gap of 2.7 eV is HSE06's by our DFT code.", "The study in r²SCAN has these doubts. At a charge of −3, but for the move of the conduction-band bottom to HSE06's, electrons are bound hardly more deeply than in the perfect crystal, if at all, and may lie on the host. So that charge isn't counted. Two or more of the vacancy's holes can bond the anions around it in many ways, and the search began from few of those. In our tests on cations' vacancies a wider one lowered some states by over 1 eV, and changed the stable charges of 25 of 38, mostly by adding a positive one low in the gap. So at the charges that hold that many holes the energy may be too high, and a stable charge or a level may be missing or wrong. Whether the perfect crystal traps a hole as deeply isn't known. Whether a charge more negative than −1 is stable isn't known, since that turns on an energy that this method can't give. The hybrid ran only on its structures, so a level beside a charge of −3 isn't settled here either.", "As the Fermi level rises through the gap, the defect's charge seems to go from +1 to −1, then −3. (+1/−1) lies 0.76 eV above the valence-band top and 1.96 eV below the conduction-band bottom. It takes more than one electron at once, but there the charge 0 lies 0.09 eV higher, so near that a negative U isn't shown. (−1/−3) isn't settled, and came out 2.01 eV above the valence-band top and 0.70 eV below the conduction-band bottom. It takes more than one electron at once, but there the charge −2 lies 0.09 eV higher, so near that a negative U isn't shown.", "Counting from the valence-band top, the study from r²SCAN's energies, in the same gap, has (+1/0) unsettled at 0.53 eV; (0/−1) at 0.78 eV; (−1/−3) at 1.90 eV. That study's energy at a charge of 0 isn't plain r²SCAN's, whose self-interaction tends to spread a carrier. The trapped hole's energy is taken from its orbital, as calculated in the same structure without that carrier. Not all of that study's levels are settled.", "At a charge of +1, its 4 nearest Se (at first 2.04 to 2.08 Å away) move by up to 0.3 Å outwards and 0.3 Å inwards. At a charge of −1, one Se atom nearby moves 1.0 Å towards the site, and then has 2 Se at 2.36 to 2.50 Å, while one other Se atom moves 0.5 Å towards the site. At a charge of −3, its 4 nearest Se (at first 2.04 to 2.08 Å away) move by up to 0.5 Å outwards and 0.2 Å inwards.", "With self-interaction taken out, the study in r²SCAN traps a hole 0.78 eV from the valence-band top, at a charge of 0. Methods can differ by half an eV or more on such a carrier, even on one structure.", "HSE06 often makes so wide a gap too narrow, by a few tenths of an eV or, in the widest, by over 2 eV, so levels may lie further from one edge or both than is given, and one just inside the true gap may be missed."]}, "run_times": {"this_property": ["Our DFT code, r²SCAN single point, 2 runs (18 atoms): 11 s (24 k-points) and 25 s (96 k-points) on 4 vCPUs (AMD EPYC).", "Our DFT code, HSE06 single point with band energies (18 atoms, 24 k-points, bands at 3 k-points): 4.5 min on 16 vCPUs (AMD EPYC).", "Our DFT code, r²SCAN single point with band energies (18 atoms, 63 k-points, bands at 4 k-points): 19 s on 4 vCPUs (AMD EPYC).", "Our DFT code, r²SCAN DFPT Γ-point phonons, permittivity and Born charges with their ground state (18 atoms, 32 k-points, further k-points of its own for the field's response): 1.8 min on 16 vCPUs (AMD EPYC).", "Our DFT code, r²SCAN DFPT Γ-point phonons with their ground state (18 atoms, 144 k-points): 2.5 min on 16 vCPUs (AMD EPYC).", "pydefect, finite-size charge corrections, 47 runs: 2 to 3 s each on 4 vCPUs (Intel Xeon), summing to 1.7 min.", "Its runs, timed or not, include those on the perfect crystal, and the semilocal search for the defect's structures."]}}